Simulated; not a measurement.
{"title": "The residual resistivity of WSi2 (C11b) with Si on sites of W, 5.8 for each 100 of all its sites, which is 17% of its W sites", "composition, at.%": {"W": 27.5, "Si": 72.5}, "the perfect crystal": "WSi2 (C11b), I4/mmm (139)", "series": ["The residual resistivity of WSi2 (C11b) with Si on sites of W", "The residual resistivity of WSi2 (C11b) with defects, about 6 for each 100 of all the crystal's sites", "The residual resistivity of silicides with Si on sites of the other element, about 6 for each 100 of all the crystal's sites"], "method": "The Kubo–Greenwood formula, summed by our own script on the levels and velocities of plane-wave PAW DFT in VASP 6.6.1, in r²SCAN, PBEsol and LDA, all on structures that PBEsol relaxed at 400 eV on 2×2×2 k-points. Each method has one self-consistent run on each cell, on 8 other inequivalent k-points, at 400 eV, with a Gaussian smearing of 0.1 eV and the PBE PAW datasets Si and W. The runs have no spin, and no moments were tried. A periodic cell conducts perfectly by itself, so each one's conductivity, as a mean over directions, was summed with an added scattering rate η of 0.1 to 0.5 eV (a Lorentzian's half width), and fitted to 1/(ρ + aη) + cη. The result is the cells' mean ρ, and the extrapolation is our own. The atoms are at rest, so it leaves out phonons, as well as grain boundaries, surfaces, spin–orbit coupling and localisation beyond the cell.", "structures found by": "Three supercells of different shapes each had 63 W and 126 Si sites. In each, 11 random W atoms were replaced by Si. Each cell was shaken and relaxed on the learned potential PET-MAD, and PBEsol then relaxed its atoms and its cell. The disorder is frozen in, and wasn't annealed. We didn't calculate whether the crystal would hold so much, or would hold it in this form, so a real film may instead have other defects, clusters or a second phase.", "our tests": "We compared about 680 of our results with about 3 defects for each 100 sites, in PBEsol, with the dilute limit by another method and program, which they needn't match exactly. In hosts with ample carriers, about 530 defects with no spin gave a median of 0.99 times that limit, with four fifths between 0.78 and 1.22 times, and all between 0.3 and 2.5. Another 70 weak scatterers, whose limit is under 5 µΩ·cm, gave 0.8 to 2.3 times, and 34 that were run with spin 0.2 to 1.9. In semimetals and other hosts with few carriers, 46 gave 0.1 to 3.3 times. That leaves out the cases that we call unresolved and ten whose guests lay in another place, and no larger amount was compared. The functionals share these errors, so their spread is no bound on them.", "lab check": "This method narrowly passed its lab check on crystals. r²SCAN (or PBEsol, for three with moments) was off by a factor of 1.32 on average, where our limit for passing is 1.35, against the measured residual resistivities of 21 crystals with 2 to 26% of vacancies or solutes. It gave 0.6 to 1.3 times the measured value, but 3.5 times for one nitride whose perfect crystal is unstable. It put in the right order all ten pairs that differ only in amount, and whose measured values differ by over 20%. None had interstitials or exchanged atoms, and none was of NiAl, TiN, Ru, Mo, Rh or Ir.", "doubts": ["Some of these results are doubtful; see the notes after them."], "results": {"r²SCAN": {"the residual resistivity, in µΩ·cm": 285, "the same from each cell alone, µΩ·cm": [329, 246, 281], "the same from η of 0.2 to 0.6 eV, µΩ·cm": 290, "the same for the perfect crystal, which should give zero, µΩ·cm": 1.3, "states at the Fermi level, per eV and atom": 0.22, "the perfect crystal's states there": 0.069}, "PBEsol": {"the residual resistivity, in µΩ·cm": 272, "the same from each cell alone, µΩ·cm": [311, 237, 270], "the same from η of 0.2 to 0.6 eV, µΩ·cm": 276, "the same for the perfect crystal, which should give zero, µΩ·cm": 1.2, "states at the Fermi level, per eV and atom": 0.24, "the perfect crystal's states there": 0.073}, "LDA": {"the residual resistivity, in µΩ·cm": 272, "the same from each cell alone, µΩ·cm": [310, 235, 270], "the same from η of 0.2 to 0.6 eV, µΩ·cm": 275, "the same for the perfect crystal, which should give zero, µΩ·cm": 1.2, "states at the Fermi level, per eV and atom": 0.24, "the perfect crystal's states there": 0.074}}, "the methods' range, as % of their mean": 5, "the resistivity over the number of defects for each 100 of all the sites, µΩ·cm": {"r²SCAN": 49, "PBEsol": 47, "LDA": 47}, "each element's rough share of the states at the Fermi level within the atoms' spheres, in r²SCAN, %": {"W": 62, "Si": 38}, "the relaxed cells, in PBEsol": {"density, g/cm³": 8.68, "the perfect crystal's density, g/cm³": 9.95, "swelling over the perfect crystal with as many sites, % by volume (unsure by 0.5 points or more)": 1.7, "the largest principal strain of any cell against the perfect crystal, at equal volumes, % (unsure by up to 2 points)": 0.9, "rms move of the atoms from their sites, Å": 0.14, "shortest and typical distance from an atom of the first element to the nearest of the second, Å": {"W–W": [3.1, 3.18], "W–Si": [2.51, 2.58], "Si–Si": [2.35, 2.54]}}, "the first cell": {"vectors, Å": [[-11.313, 4.843, 3.885], [6.475, 9.661, 7.831], [1.586, 8.055, -11.724]], "atoms, Å": [["Si", 1.52, 8.04, -9.04], ["Si", 1.5, 8.11, -6.51], ["Si", -3.32, 3.44, 2.45], ["Si", -1.62, 11.49, -6.57], ["Si", -1.35, 4.55, -3.82], ["Si", -1.54, 4.82, -1.26], ["Si", -1.6, 4.84, 1.23], ["Si", -0.03, 6.48, -5.14], ["Si", -0.05, 6.47, -2.52], ["Si", 1.7, 11.06, -9.02], ["Si", 1.83, 11.13, -6.46], ["Si", 1.56, 4.88, -1.22], ["Si", 1.57, 4.88, 1.25], ["Si", -6.32, 12.96, -5.33], ["Si", -6.33, 12.94, -2.54], ["Si", -6.83, 6.67, 0.0], ["Si", -6.46, 6.52, 2.56], ["Si", -6.45, 6.5, 5.12], ["Si", -4.45, 8.23, -3.94], ["Si", -4.9, 7.98, -1.35], ["Si", -4.89, 7.98, 1.26], ["Si", -3.12, 9.79, -5.29], ["Si", -3.17, 9.81, -2.57], ["Si", -3.27, 12.92, -5.23], ["Si", -3.25, 12.87, -2.61], ["Si", -3.16, 6.29, 2.61], ["Si", -1.54, 14.37, -6.54], ["Si", -1.75, 8.15, -1.35], ["Si", -1.78, 8.15, 1.33], ["Si", -0.4, 9.97, -8.05], ["Si", 0.06, 9.68, -5.22], ["Si", 0.02, 9.68, -2.6], ["Si", 0.42, 12.62, -7.7], ["Si", 0.0, 12.92, -5.12], ["Si", 0.01, 12.88, -2.58], ["Si", -0.19, 6.89, 0.01], ["Si", -0.17, 6.48, 2.47], ["Si", -0.09, 6.5, 5.22], ["Si", 1.67, 8.06, -1.29], ["Si", 1.66, 8.04, 1.29], ["Si", 3.28, 9.59, -5.14], ["Si", 3.23, 9.67, -2.58], ["Si", 1.44, 5.17, 3.71], ["Si", 3.23, 12.88, -5.2], ["Si", 3.24, 12.88, -2.6], ["Si", 3.29, 6.43, 2.6], ["Si", 4.84, 14.47, -6.51], ["Si", -7.79, 11.57, -3.95], ["Si", -8.12, 11.29, -1.32], ["Si", -8.08, 11.26, 1.29], ["Si", -6.55, 16.11, -5.19], ["Si", -6.51, 16.11, -2.65], ["Si", -6.5, 9.63, 2.6], ["Si", -6.51, 9.64, 5.2], ["Si", -4.9, 11.23, -1.3], ["Si", -4.9, 11.25, 1.3], ["Si", -4.55, 8.23, 3.91], ["Si", -3.23, 16.08, -5.22], ["Si", -3.28, 16.12, -2.62], ["Si", -3.19, 9.79, 2.55], ["Si", -3.17, 9.75, 5.25], ["Si", -1.58, 11.33, -1.24], ["Si", -1.6, 11.3, 1.23], ["Si", -0.04, 16.13, -5.17], ["Si", -0.02, 16.14, -2.59], ["Si", -0.01, 9.65, 2.59], ["Si", 0.0, 9.64, 5.21], ["Si", 1.61, 11.3, -1.24], ["Si", 1.59, 11.28, 1.25], ["Si", 3.21, 16.09, -5.2], ["Si", 3.24, 16.12, -2.6], ["Si", 3.21, 9.66, 2.61], ["Si", 3.21, 9.63, 5.2], ["Si", 4.85, 11.24, -1.28], ["Si", 4.84, 11.22, 1.32], ["Si", 6.42, 16.09, -5.18], ["Si", 6.43, 16.08, -2.59], ["Si", -6.47, 12.88, 2.61], ["Si", -6.47, 12.88, 5.2], ["Si", -4.87, 14.52, -1.3], ["Si", -4.88, 14.48, 1.3], ["Si", -4.88, 17.73, -1.31], ["Si", -4.87, 17.74, 1.3], ["Si", -4.86, 11.28, 6.52], ["Si", -4.87, 11.28, 9.11], ["Si", -3.26, 12.86, 2.61], ["Si", -3.23, 12.88, 5.2], ["Si", -1.79, 14.5, -1.31], ["Si", -1.78, 14.5, 1.33], ["Si", -1.7, 17.77, -1.31], ["Si", -1.71, 17.73, 1.3], ["Si", -1.62, 11.27, 6.53], ["Si", -0.03, 19.31, -2.6], ["Si", -0.02, 13.51, -0.02], ["Si", -0.02, 12.85, 2.57], ["Si", -0.01, 12.85, 5.18], ["Si", 1.75, 14.54, -1.28], ["Si", 1.71, 14.54, 1.28], ["Si", 1.64, 17.72, -1.24], ["Si", 1.62, 17.67, 1.3], ["Si", 1.62, 11.25, 6.49], ["Si", 1.64, 11.28, 9.1], ["Si", 3.16, 12.83, 2.62], ["Si", 3.18, 12.86, 5.18], ["Si", 4.85, 14.47, -1.28], ["Si", 4.83, 14.47, 1.36], ["Si", 4.85, 17.71, -1.31], ["Si", -1.59, 8.09, -6.52], ["Si", 4.84, 11.24, 6.53], ["Si", -1.68, 1.59, 1.24], ["Si", 6.54, 12.77, 2.6], ["Si", 0.05, 3.1, -2.5], ["Si", -4.85, 14.46, 6.52], ["Si", -4.85, 14.46, 9.13], ["Si", -3.29, 16.1, 2.61], ["Si", -3.25, 16.04, 5.2], ["Si", -1.64, 20.92, -1.29], ["Si", -8.09, 11.27, -6.53], ["Si", -1.6, 14.45, 6.51], ["Si", -8.08, 4.77, 1.25], ["Si", -0.29, 16.12, -0.01], ["Si", 0.05, 16.2, 2.66], ["Si", 0.03, 16.16, 5.19], ["Si", -6.46, 3.19, 2.56], ["Si", -4.86, 11.25, -6.55], ["Si", -4.89, 4.82, -1.34], ["Si", -4.96, 4.88, 1.16], ["Si", -3.18, 6.41, -5.17], ["Si", -3.14, 6.3, -2.68], ["Si", -3.25, 19.34, 2.65], ["Si", -9.73, 9.7, -2.65], ["Si", -9.69, 6.38, 2.61], ["Si", -8.06, 14.42, -6.53], ["Si", -8.25, 8.12, -1.35], ["Si", -8.24, 8.13, 1.35], ["Si", -6.49, 9.57, -5.2], ["Si", -6.51, 9.59, -2.65], ["W", 8.05, 17.68, -3.85], ["W", -3.26, 3.2, -0.09], ["W", -0.07, 6.4, -7.79], ["W", 0.04, 3.14, 0.09], ["W", 1.53, 4.83, -3.88], ["W", -6.47, 12.83, -7.87], ["W", -3.2, 9.7, -7.83], ["W", -4.93, 4.83, 3.86], ["W", -3.26, 6.43, -0.06], ["W", -1.62, 8.13, -3.9], ["W", 1.61, 8.04, -3.87], ["W", -8.0, 14.31, -3.9], ["W", -8.04, 11.28, 3.89], ["W", -8.1, 8.03, 3.91], ["W", -6.53, 9.64, -0.03], ["W", -4.89, 11.26, -3.93], ["W", -3.3, 9.68, -0.02], ["W", -1.62, 11.31, -3.93], ["W", -1.68, 8.11, 3.91], ["W", -0.01, 9.65, 0.0], ["W", 1.65, 11.26, -3.89], ["W", 1.59, 7.99, 3.9], ["W", 3.26, 9.64, 0.01], ["W", -6.45, 16.09, -0.01], ["W", 4.84, 8.05, 3.93], ["W", -6.45, 12.86, 0.01], ["W", -4.84, 14.48, -3.93], ["W", -4.87, 17.7, -3.93], ["W", -4.87, 11.24, 3.92], ["W", -3.3, 12.85, -0.01], ["W", -1.65, 14.52, -3.87], ["W", -1.68, 17.73, -3.91], ["W", -1.62, 11.26, 3.9], ["W", 1.62, 14.51, -3.87], ["W", 1.6, 17.73, -3.89], ["W", 1.59, 11.22, 3.89], ["W", 3.3, 12.85, 0.02], ["W", 4.84, 14.49, -3.9], ["W", 4.81, 17.69, -3.92], ["W", 4.85, 11.25, 3.93], ["W", 6.43, 12.86, 0.04], ["W", -4.86, 14.46, 3.91], ["W", -3.3, 16.11, -0.01], ["W", -3.26, 12.85, 7.82], ["W", -1.63, 14.48, 3.88], ["W", -0.01, 12.82, 7.79], ["W", 1.56, 14.44, 3.86], ["W", 3.3, 16.12, 0.03], ["W", -3.27, 19.34, 0.02], ["W", -3.26, 16.05, 7.83], ["W", -1.69, 17.69, 3.91], ["W", -0.01, 19.31, 0.01]]}, "notes_on_the_results": {"doubts": ["The perfect crystal has few or slow carriers, which so few k-points sample poorly, so with few or weak defects the value may be off severalfold."]}, "run_times": ["relaxations with the learned potential PET-MAD, and not DFT, 4 runs (189 atoms): 33 to 43 s each on 4 vCPUs (AMD EPYC).", "PBEsol relaxation, in VASP, 7 runs (189 atoms): 219 to 1,984 s each on 32 vCPUs (AMD EPYC).", "r²SCAN single point with optical matrix elements, in VASP, 6 runs (189 atoms): 702 to 1,494 s each on 32 vCPUs (AMD EPYC, Intel Xeon).", "PBEsol single point with optical matrix elements, in VASP, 6 runs (189 atoms): 388 to 1,166 s each on 32 vCPUs (AMD EPYC, Intel Xeon).", "LDA single point with optical matrix elements, in VASP, 6 runs (189 atoms): 657 to 998 s each on 32 vCPUs (AMD EPYC)."]}